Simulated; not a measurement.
{"subject": "Diffusion of one Cl adatom on bare TiN(100)", "series": ["Adatoms on bare TiN(100), in which the adatom changes", "Cl adatoms on bare faces of compounds and semiconductors, in which the substrate changes"], "substrate": "The cell has Ti₃₆N₃₆ and one adatom, in 8.96 × 8.96 Å at 90°, and is 21.9 Å high. The slab was cut from the bulk crystal, with 4 atomic layers. The lowest 2 are held at the bulk's places. Its lattice constants are r²SCAN+rVV10's. The clean slab was relaxed in each semilocal method, also from one random shake, which found nothing lower by over 0.02 eV.", "method": {"r²SCAN+rVV10": "Plane-wave PAW in the DFT code, with a cutoff of 510 eV (the middle of a smooth one), 4 × 4 k-points shifted off Γ, Gaussian smearing of 0.15 eV extrapolated to zero, and a dipole correction. Sites and saddles were run without spin, unless a test of each found a lower magnetic state. Each site and saddle is converged to 0.03 eV/Å on DFT's own forces, and each saddle's DFT curvature along its path is negative or nearly zero, unless a doubt says otherwise. Forces had an SCF tolerance of 1e-6 eV an atom, which is looser than the default. Each energy had the default, and the program's search for lower electronic states.", "rev-vdW-DF2": "Converged in the same way in the same cell, with a cutoff of 510 eV. Its points began at r²SCAN+rVV10's, and it had no search of its own for other sites or paths.", "RPBE": "Converged in the same way in the same cell, with a cutoff of 510 eV. Its points began at r²SCAN+rVV10's, and it had no search of its own for other sites or paths.", "search": "The learned potential PET-MAD-S v1.6.0, corrected to this case's 10 r²SCAN+rVV10 points, proposed the structures. From 6 unlike places it found 1 site and traced 1 path between sites. Exchange with the surface's atoms isn't covered. Every energy here is DFT's, but which sites a saddle joins, and the stability of each point in other directions, rest on that corrected potential.", "left_out": "The energies have no zero-point or thermal part, and no spin–orbit coupling. The cell is neutral, and the surface has no defects but those named."}, "known_errors": ["Against 87 measured barriers on flat faces, mostly of metals, r²SCAN+rVV10's median error is 26% (0.08 eV), more often too high than too low, which misses our mark of 20%. Between cases that share an adatom or a substrate and differ by over 0.1 eV, it has the right order in 169 of 186 pairs, with a mean error of 47% of the mean difference. The measurements have errors too, and those of different laboratories sometimes differ severalfold. Only 9 of them aren't on metals (Ge(001), Si(001), TiO2(110), graphene), and there the median error is 31% (0.09 eV), or 26% in PBEsol.", "Against 26 measured adsorption energies of metal atoms, nearly all on metals, r²SCAN+rVV10's median error is 26% (0.53 eV; always guessing the measured median gives 15%), and it binds too strongly in 21. That misses our mark of 10%.", "A harder search from other starts, begun on another potential, was made for 19 random cases of this sort (4 slower ones, on the less symmetric faces above all, had not ended, and may do worse). It changed 1 of 18 barriers by over 0.03 eV (+0.12 eV), and 3 more had a value in only one of the searches. Rearranged structures are only met by chance, and it met one over 0.1 eV below the usual search's lowest in 4 of those cases. In one its lowest site was 0.1 eV (3%) lower.", "Thicker or wider slabs of this sort weren't tried with an adatom."], "meanings": "An adsorption energy is from the clean slab and the free atom, and is negative where the atom binds. A barrier for hopping is the highest saddle on the lowest route that was found from the adatom's lowest site to a copy of it, less that site's energy. A structure counts as rearranged, and not as a site, if an atom of the slab has left its place, or if the adatom lies over 2 Å below where it would touch the slab from above (by covalent radii).", "doubts": ["Some of these results are doubtful; see the notes after them."], "energies_eV": {"barrier for hopping, in the easiest direction": {"r²SCAN+rVV10": 0.34, "rev-vdW-DF2": 0.309, "RPBE": 0.369}, "adsorption energy": {"r²SCAN+rVV10": -4.177, "rev-vdW-DF2": -3.937, "RPBE": -3.591}}, "agreement_between_methods": ["The barrier for hopping spans 0.060 eV among these 3 methods, or 18% of their mean size.", "The adsorption energy spans 0.586 eV among these 3 methods, or 15% of their mean size.", "They agree on the sign of each energy that more than one of them gives."], "rates_per_second": {"about": "At 25, 100, 250 and 400 °C, for crossing one copy of that saddle from the site that its barrier counts from, by transition-state theory with no tunnelling or recrossing. Every method takes r²SCAN+rVV10's prefactors, which treat the adatom alone, on a held slab, as a quantum harmonic oscillator. The prefactors haven't been checked against measurements, and an error of 0.1 eV in a barrier changes a rate 49-fold at 25 °C and 5.6-fold at 400 °C.", "hopping, in the easiest direction": {"prefactor": "2.2e12, 2.2e12, 2.2e12, 2.2e12 (from vibrations of 2.5, 2.5 and 8.1 THz at the site, and 3.7 and 6.2 THz across the saddle)", "r²SCAN+rVV10": "4.0e6, 5.6e7, 1.2e9, 6.2e9", "rev-vdW-DF2": "1.3e7, 1.5e8, 2.3e9, 1.1e10", "RPBE": "1.3e6, 2.3e7, 6.1e8, 3.7e9", "fastest_over_slowest": "10, 6.5, 3.8, 2.8"}}, "routes_in_r²SCAN+rVV10": {"barrier for hopping, in the easiest direction": "Routes of this height span the whole plane. On the corrected potential one of them has 1 move, of 3.0 Å, and advances by (0.0, 3.0) Å."}, "sites_and_saddles_in_r²SCAN+rVV10": {"lowest site": {"nearest_neighbours_A": "1 Ti at 2.34", "height_over_the_clean_slab's_outermost_atom_A": 2.42, "most_displaced_atom_of_the_slab": "Ti, by 0.24 Å", "adatom's_Bader_charge_e": -0.7, "adatom's_Hirshfeld_moment_muB": 0.0, "change_in_the_work_function_eV": 1.29, "atoms_around_the_adatom_A": "Cl 0.00 0.00 0.00; Ti 0.00 0.00 -2.34; N 1.50 -1.50 -2.47; N 1.50 1.50 -2.47; N -1.51 -1.50 -2.47; N -1.51 1.50 -2.47; Ti 2.98 0.00 -2.57; Ti 0.00 -2.98 -2.57; Ti 0.00 2.98 -2.57; Ti -2.99 0.00 -2.57"}, "saddle of the hop": {"energy_over_the_lowest_site_eV": 0.34, "nearest_neighbours_A": "2 Ti at 2.70", "height_over_the_clean_slab's_outermost_atom_A": 2.25, "most_displaced_atom_of_the_slab": "N, by 0.15 Å", "adatom's_Bader_charge_e": -0.74, "adatom's_Hirshfeld_moment_muB": 0.0, "change_in_the_work_function_eV": 1.27, "adatom's_rough_share_of_the_motion_along_the_path": 0.94, "atoms_around_the_adatom_A": "Cl 0.00 0.00 0.00; Ti -1.45 0.00 -2.28; Ti 1.45 0.00 -2.28; N 0.00 1.55 -2.39; N 0.00 -1.55 -2.39; N -2.98 1.50 -2.24; N -2.98 -1.50 -2.24; N 2.98 1.50 -2.24; N 2.98 -1.50 -2.24; Ti -1.49 2.99 -2.41; Ti 1.50 2.99 -2.41; Ti 1.50 -2.99 -2.41; Ti -1.49 -2.99 -2.41"}}, "clean_surface": {"work_function_eV": {"r²SCAN+rVV10": 2.79, "rev-vdW-DF2": 3.18, "RPBE": 2.71}, "top_layer's_d_band_centre_from_the_Fermi_level_eV": {"r²SCAN+rVV10": {"Ti": 0.83}}}, "free_atom": {"moment_muB": {"r²SCAN+rVV10": 1.0, "rev-vdW-DF2": 1.0, "RPBE": 1.0}}, "notes_on_the_results": {"doubts": ["For the lowest site and saddle of the hop, the program warned in r²SCAN+rVV10 that some electron density remains in the middle of the vacuum.", "For the lowest site, saddle of the hop and clean slab, the program warned in r²SCAN+rVV10 that it couldn't rule out a lower magnetic state.", "For the lowest site and saddle of the hop, the program warned in rev-vdW-DF2 that some electron density remains in the middle of the vacuum.", "For the lowest site and saddle of the hop, the program warned in RPBE that some electron density remains in the middle of the vacuum."]}, "run_times": ["r²SCAN+rVV10 relaxation of a clean slab (72 atoms): 568 s on 16 vCPUs (AMD EPYC).", "search for sites and paths on the learned potential PET-MAD-S v1.6.0 (73 atoms): 79 s on 8 vCPUs (AMD EPYC).", "r²SCAN+rVV10 single points that steer the search in the DFT code, 2 runs (73 atoms): 68 to 150 s each on 16 vCPUs (AMD EPYC, Intel Xeon).", "search for sites and paths on the learned potential PET-MAD-S v1.6.0, corrected to the DFT points so far, 2 runs (73 atoms): 105 to 188 s each on 8 vCPUs (AMD EPYC, Intel Xeon).", "r²SCAN+rVV10 points that settle a minimum, and its search for lower states, in the DFT code (73 atoms): 1,483 s on 16 vCPUs (Intel Xeon).", "r²SCAN+rVV10 points that settle a saddle, and its search for lower states, in the DFT code (73 atoms): 586 s on 16 vCPUs (AMD EPYC).", "r²SCAN+rVV10 single point of a clean slab, with the search for lower states, in the DFT code (72 atoms): 603 s on 16 vCPUs (AMD EPYC).", "r²SCAN+rVV10 states of a free atom in the DFT code (1 atoms): 708 s on 8 vCPUs (Intel Xeon).", "r²SCAN+rVV10 single points for the adatom's vibrations in the DFT code, 2 runs (73 atoms): 213 to 466 s each on 16 vCPUs (AMD EPYC, Intel Xeon).", "rev-vdW-DF2 relaxation of a clean slab, 2 runs (72 atoms): 22 to 269 s each on 16 vCPUs (AMD EPYC).", "rev-vdW-DF2 single point of a clean slab, with the search for lower states, in the DFT code (72 atoms): 230 s on 16 vCPUs (AMD EPYC).", "rev-vdW-DF2 states of a free atom in the DFT code (1 atoms): 149 s on 8 vCPUs (AMD EPYC).", "rev-vdW-DF2 points that settle a minimum, and its search for lower states, in the DFT code (73 atoms): 334 s on 16 vCPUs (Intel Xeon 6975P-C).", "rev-vdW-DF2 points that settle a saddle, and its search for lower states, in the DFT code (73 atoms): 476 s on 16 vCPUs (AMD EPYC 9755).", "RPBE relaxation of a clean slab, 2 runs (72 atoms): 26 to 219 s each on 16 vCPUs (AMD EPYC).", "RPBE single point of a clean slab, with the search for lower states, in the DFT code (72 atoms): 207 s on 16 vCPUs (AMD EPYC).", "RPBE states of a free atom in the DFT code (1 atoms): 71 s on 8 vCPUs (Intel Xeon).", "RPBE points that settle a minimum, and its search for lower states, in the DFT code (73 atoms): 221 s on 16 vCPUs (AMD EPYC).", "RPBE points that settle a saddle, and its search for lower states, in the DFT code (73 atoms): 261 s on 16 vCPUs (AMD EPYC)."]}